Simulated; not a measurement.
{"property": "XPS core-level shifts at a defect", "host": "bulk 2H-WS₂", "formula": "WS2", "space_group": "P6_3/mmc", "defect": "Cl on a site of S next to an interstitial H", "symbol": "Cl_S–H_i(0)", "charge": 0, "series": ["Core-level shifts of Cl in bulk 2H-WS₂", "Core-level shifts of the host's atoms around a guest on a site of S next to an interstitial H in bulk 2H-WS₂"], "method": "Every value is calculated by DFT, and not measured, in the plane-wave PAW program VASP 6.6.1. The cell has 120 sites, on the measured lattice (Schutte et al., Journal of Solid State Chemistry, 1987, doi:10.1016/0022-4596(87)90057-0), with one mean-value k-point, a cutoff of 320 eV and the PAW files Cl_GW, H, S_GW and W_sv. The start is the lowest state of this charge in an earlier search of many sites, shapes and spins, in r²SCAN and HSE06. Its relaxation is in the meta-GGA r²SCAN, as a closed shell. That state's bonds, charges and core levels are used to choose at most three atoms, within 5.5 Å of the defect. On that structure, r²SCAN, the screened hybrid HSE06 and the GGA PBEsol give each one's binding energy as the difference of two total energies (ΔSCF), without and with a whole core hole. Its electron leaves the cell, the valence electrons relax, and the atoms and the other core electrons are held. The hole has no spin, and there is no spin–orbit coupling. Such an energy holds a constant of the PAW file, so only its shift is given, from a reference in the same supercell. Our own code aligns each cell with the perfect one by its far atoms' core levels, and takes out the potential of a charged defect's images, as Kumagai and Oba's point charges (Phys. Rev. B 89, 195205) in the crystal's calculated static permittivity. Bader charges are from critic2, with the smooth valence density summed in the whole density's basins, so they can differ from all-electron ones. The warm-ups start from neutral atoms' density, which in a charged cell draws a harmless warning from VASP's mixer (BRMIX).", "definitions": "A positive shift is to a higher binding energy. It's that between two peaks of one sample, with one Fermi level, in the limit of few defects. A defect that moves the Fermi level also moves all the peaks together, which isn't counted. A charged defect's own potential is counted, with no screening by free carriers or by a nearby defect of the other sign. The initial-state part is from the Kohn–Sham core level in the ground state, and the screening part is the rest, which is negative where the electrons screen the hole better than at the reference. The final state is the one that an SCF with a closed shell reached, and there are no satellites, widths or intensities. Few atoms lie beside a dilute defect, so a shift doesn't show that its peak could be seen. A small v is a vacancy.", "lab_check": "This method missed its lab check, whose mark was a mean miss of 25%. On 36 shifts of a host's atom with one or two known bonds changed, r²SCAN's mean miss was 0.63 eV, or 56% of the measured shifts' mean size (59% in HSE06 and 52% in PBEsol). Of the 34 that were measured at 0.3 eV or more, it gave 33 the right sign and 1 almost no shift, but it gave the smaller shift of Si–H in silicon the wrong sign. All are lines of O, C, Si, Ge or As, so no metal's line was checked, and none was measured at a lone defect in a bulk crystal. They are of the same bond at a surface, at an interface or in a film, where its strain, screening and charge differ. Our shift was too large in 13 of the 14 where our defect was charged (mostly O–H), and too small in 15 of the 22 where it was neutral. On 6 shifts between two forms of a guest, mostly in heavily doped or implanted samples, r²SCAN's mean miss was 2.55 eV (89%), with every sign right. Most of that miss is from two shifts in SiO₂ between forms of opposite charge, which it made about 2.5 times too large.", "known_error": "In our tests in r²SCAN, a cell about twice as large moved 35 shifts at 16 charged defects by a mean 0.02 eV (1.5% of their mean size) and at most 0.08, and 12 shifts at 6 neutral ones by a mean 0.04 eV (6%) and at most 0.15, at a deep defect in silicon. A cutoff of 600 eV with harder PAW files for the light elements moved 20 shifts by a mean 0.01 eV (0.7%). Like atoms' core levels in the perfect cells differ by up to 0.04 eV, and mostly by under 0.01, so a shift of under 0.1 eV means little. Searching 61 defects again, with three times the random moves, found a lower state at 7 of their 183 stable charges (4%).", "notes": ["H has no core level.", "In our tests on a few gas molecules, the frozen core of this PAW file for S made S 2p shifts about 6% larger than all-electron ΔSCF's in PySCF."], "lines": [{"line": "Cl 2p", "atom": "Cl2", "which": "the defect's own Cl", "neighbours_in_r²SCAN": "2 W at 2.54 Å and 6 S at 2.81 to 3.24 Å", "Bader_charge_in_r²SCAN_e": -0.51, "against": "the line of Cl_S(+1) in the same crystal", "shift_eV": {"r²SCAN": -2.17, "HSE06": -2.24, "PBEsol": -2.06}, "agreement_between_methods": "The three methods agree on the sign. They span 0.18 eV, or 8% of their mean size.", "parts_in_r²SCAN_eV": {"initial_state": -2.09, "screening": -0.08}, "alignment_and_images_included_in_r²SCAN_eV": -0.29, "reference_sites_in_r²SCAN": [{"neighbours": "3 W at 2.47 Å and 7 S at 3.16 to 3.17 Å", "Bader_charge_e": -0.51}]}, {"line": "W 4f", "atom": "W3", "which": "the W whose bonds the defect changes most, or one of several such, which is on or near a site of its own, 1.6 Å from the nearest part of the defect", "neighbours_in_r²SCAN": "1 H at 1.62 Å and 5 S at 2.38 to 2.39 Å", "Bader_charge_in_r²SCAN_e": 1.27, "against": "the line of W in the perfect crystal", "shift_eV": {"r²SCAN": -0.67, "HSE06": -0.68, "PBEsol": -0.66}, "agreement_between_methods": "The three methods agree on the sign. They span 0.02 eV, or 3% of their mean size.", "parts_in_r²SCAN_eV": {"initial_state": -0.73, "screening": 0.06}, "alignment_and_images_included_in_r²SCAN_eV": 0.0, "reference_sites_in_r²SCAN": [{"neighbours": "6 S at 2.40 Å", "Bader_charge_e": 1.36}]}, {"line": "S 2p", "atom": "S18", "which": "of the S at and around the defect, the one with the largest initial-state shift, which is on or near a site of its own, 3.7 Å from the nearest part of the defect", "neighbours_in_r²SCAN": "3 W at 2.38 to 2.41 Å", "Bader_charge_in_r²SCAN_e": -0.69, "against": "the line of S in the perfect crystal", "shift_eV": {"r²SCAN": -0.17, "HSE06": -0.17, "PBEsol": -0.16}, "agreement_between_methods": "The three methods agree on the sign. They span 0.01 eV, or 6% of their mean size.", "parts_in_r²SCAN_eV": {"initial_state": -0.15, "screening": -0.02}, "alignment_and_images_included_in_r²SCAN_eV": 0.0, "reference_sites_in_r²SCAN": [{"neighbours": "3 W at 2.40 Å", "Bader_charge_e": -0.68}]}], "structure_in_r²SCAN": {"shape": "One H lies between the sites, with 1 W at 1.62 Å and 1 Cl at 1.86 Å. One Cl lies 0.77 Å from a 3-fold site of S, with 1 H at 1.86 Å, 2 W at 2.54 Å and 6 S at 2.81 to 3.24 Å. Those two atoms are 1.86 Å apart.", "largest_force_eV_per_Å": 0.03, "triplet_above_the_closed_shell_at_this_structure_and_k_point_eV": 1.37, "nearest_and_most_shifted_atoms": {"columns": "atom, x, y and z (Å from the defect's middle), Bader charge (e), and initial-state shift (eV; Cl 2p, S 2p and W 4f) from its own site in the perfect crystal, or for one of the defect's own atoms from its reference", "rows": ["H1 -0.707 -0.412 0.443 -0.14 –", "Cl2 0.708 0.412 -0.443 -0.51 -2.09", "W3 -1.545 -0.891 1.749 +1.27 -0.73", "S4 -1.433 -2.625 0.101 -0.66 -0.03", "S5 -2.990 0.074 0.102 -0.67 -0.04", "W6 0.234 1.955 1.512 +1.38 +0.23", "W7 1.809 -0.773 1.511 +1.38 +0.24", "S8 0.193 0.113 3.039 -0.72 -0.04", "S9 1.845 2.942 0.035 -0.65 +0.06", "S10 3.467 0.130 0.033 -0.65 +0.06", "S11 1.781 -0.807 -3.024 -0.68 +0.01", "S12 0.187 1.953 -3.024 -0.68 +0.01", "S13 -1.394 2.835 0.011 -0.69 +0.02", "S14 1.756 -2.623 0.010 -0.69 +0.02", "W15 0.184 -3.520 1.610 +1.35 -0.03", "W16 -2.956 1.923 1.610 +1.35 -0.03", "S17 -1.373 -2.713 3.268 -0.69 -0.15", "S18 -3.036 0.170 3.268 -0.69 -0.15", "W19 -2.971 -3.559 1.674 +1.34 -0.10", "W20 -4.569 -0.790 1.675 +1.34 -0.10", "S21 3.327 0.098 3.148 -0.66 +0.10"]}, "references": {"Cl_S(+1)": "One Cl lies on a 3-fold site of S, with 3 W at 2.47 Å and 7 S at 3.16 to 3.17 Å."}, "primitive_cell_Å": ["3.1530 0.0000 0.0000", "-1.5765 2.7306 0.0000", "0.0000 0.0000 12.3230"], "supercell_matrix": [[0, -4, 0], [1, 0, 1], [-5, -3, 0]], "nearest_image_Å": 12.6}, "run_times": ["r²SCAN relaxation in VASP, with core levels and a triplet's single point, 2 runs (120 to 121 atoms): 457 to 822 s each on 16 vCPUs (AMD EPYC).", "r²SCAN relaxation of the perfect cell in VASP, with core levels (120 atoms): 368 s on 16 vCPUs (AMD EPYC).", "r²SCAN single point in VASP, and its Bader charges in critic2, 3 runs (120 to 121 atoms): 146 to 189 s each on 16 vCPUs (AMD EPYC, Intel Xeon).", "r²SCAN single points without a core hole and with each, in VASP, from a semilocal warm-up, 4 runs (120 to 121 atoms): 224 to 791 s each on 16 vCPUs (AMD EPYC, Intel Xeon).", "HSE06 single point without a core hole, in VASP, from a semilocal warm-up, 3 runs (120 to 121 atoms): 831 to 1,450 s each on 16 vCPUs (AMD EPYC).", "HSE06 single point with a core hole, in VASP, from a semilocal warm-up, 6 runs (120 to 121 atoms): 808 to 2,082 s each on 16 vCPUs (AMD EPYC, Intel Xeon).", "PBEsol single points without a core hole and with each, in VASP, from a semilocal warm-up, 4 runs (120 to 121 atoms): 160 to 363 s each on 16 vCPUs (AMD EPYC, Intel Xeon).", "PBEsol single point without a core hole, in VASP, from a semilocal warm-up (120 atoms): 90 s on 16 vCPUs (Intel Xeon)."]}